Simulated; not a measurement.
{"formula": "CsOH·3H2O", "space_group": "P2_1/c", "property": "spin–orbit splittings at the band edges", "method": {"name": "r²SCAN with spin–orbit coupling", "program": "dft", "known_error": "In our tests on 11 semiconductors with no atom heavier than tellurium, r²SCAN's split-off energies were typically 5% under the measured ones (in Carrier and Wei, arXiv:cond-mat/0403409), while its gaps are usually too narrow, and its spin splittings have had only one test against measurement (Sakano et al., arXiv:1205.3005)."}, "notes": ["The bands, and so the gap, were made self-consistent with spin–orbit coupling, with no atom moved.", "The crystal has an inversion, which with time reversal keeps every level twofold, so no band's spins are split.", "The remaining notes are on the crystal's structure and ground state.", "The gap in r²SCAN+rVV10 is typically 20 to 30% too narrow, by our tests."], "values": {"r²SCAN_gap_without_the_coupling_eV": 5.44, "r²SCAN_gap_with_the_coupling_eV": 5.44, "valence_top_at": "Γ", "conduction_bottom_at": "Γ", "valence_spin_splitting_meV": 0, "valence_spin_splitting_coefficient_α_eV_Å": 0, "conduction_spin_splitting_meV": 0, "conduction_spin_splitting_coefficient_α_eV_Å": 0}, "structure": {"cell": {"a": 8.597, "b": 5.923, "c": 12.125, "beta": 127.78}, "sites": [["Cs", "4e", 0.1822, 0.1578, 0.2428], ["O", "4e", 0.002, 0.7067, 0.0973], ["O", "4e", 0.2696, 0.6281, 0.4361], ["O", "4e", 0.3042, 0.5345, 0.111], ["O", "4e", 0.4957, 0.1831, 0.1369], ["H", "4e", 0.1129, 0.1207, 0.4807], ["H", "4e", 0.1152, 0.6448, 0.1048], ["H", "4e", 0.3013, 0.6491, 0.0518], ["H", "4e", 0.3419, 0.5129, 0.5102], ["H", "4e", 0.3532, 0.6577, 0.4073], ["H", "4e", 0.4294, 0.6295, 0.263], ["H", "4e", 0.4235, 0.1724, 0.6268]], "relaxed_in": "r²SCAN+rVV10", "starting_structure": "a measured one from the Crystallography Open Database"}, "ground_state": {"method": "r²SCAN+rVV10", "program": "dft", "energy_above_hull_meV_per_atom": 0, "magnetic_order": "none"}, "notes_on_the_results": {"notes": ["Without the coupling, neither edge is a threefold level that lies clear of the other bands, so no split-off energy is given.", "The remaining notes are on the crystal's structure and ground state.", "Its volume ends 6% smaller than in the measured structure from which it began. The calculation leaves out thermal and zero-point expansion."]}, "run_times": {"this_property": ["r²SCAN single point, 2 runs (48 atoms): 7 s (24 k-points) and 13 s (80 k-points) on 16 vCPUs (AMD EPYC).", "r²SCAN single point with band energies, 2 runs (48 atoms, 24 k-points): 8 s (bands at 21 k-points) and 16 s (bands at 72 k-points) on 16 vCPUs (AMD EPYC).", "r²SCAN+SOC single point with band energies (48 atoms, 24 k-points, with a search for the band edges over many further k-points): 23 s on 16 vCPUs (AMD EPYC).", "Together these used 18 vCPU-minutes."]}}